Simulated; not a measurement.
{"formula": "Ba2SbO2SI", "space_group": "P2_1/m", "property": "Bader charges", "method": {"name": "r²SCAN+rVV10, with Bader's analysis of the density", "program": "our DFT code", "known_error": "In our tests on over 100 crystals, our DFT code's and VASP's mean charges of an element differed by 0.01 e in the median, and by about 0.3 e at most, in perchlorates, where our DFT code's match a calculation with all the electrons."}, "notes": ["A Bader charge is not an oxidation state: in a salt it's usually smaller, and in an alloy it also counts how the atoms share the space.", "Our own script averages the atoms' charges, and gives any maximum of the density on a bond between two like atoms of a non-metal or metalloid to those atoms.", "The values leave out spin–orbit coupling.", "The remaining notes are on the crystal's structure and ground state.", "The gap in r²SCAN+rVV10 is typically 20 to 30% too narrow, by our tests."], "structure": {"cell": {"a": 7.739, "b": 6.052, "c": 8.004, "beta": 92.65}, "sites": [["Ba", "2e", 0.0814, 0.25, 0.3423], ["Ba", "2e", 0.3342, 0.25, 0.8215], ["Sb", "2e", 0.6367, 0.25, 0.4666], ["O", "4f", 0.2041, 0.5121, 0.5838], ["S", "2e", 0.4716, 0.25, 0.2012], ["I", "2e", 0.8656, 0.25, 0.8992]], "relaxed_in": "r²SCAN+rVV10", "starting_structure": "a calculated one from the Open Quantum Materials Database"}, "values": {"mean_charges_e": {"Ba": 1.56, "Sb": 1.55, "O": -1.35, "S": -1.2, "I": -0.77}, "mean_basin_volumes_Å3": {"Ba": 26.4, "Sb": 22.4, "O": 16.2, "S": 32.3, "I": 47.5}}, "ground_state": {"method": "r²SCAN+rVV10", "program": "our DFT code", "energy_above_hull_meV_per_atom": 0, "magnetic_order": "none"}, "run_times": {"this_property": ["Our DFT code, r²SCAN+rVV10 single point with Bader charges (14 atoms, 120 k-points): 14 s on 16 vCPUs (Intel Xeon)."]}}